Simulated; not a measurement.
{"formula": "Na4Bi3MnSe8", "space_group": "R-3m", "property": "plasma frequency and Fermi velocity", "method": {"name": "r²SCAN+rVV10", "program": "The DFT code and BoltzTraP2 26.3.1", "known_error": "In our tests on 28 metals, its plasma frequencies missed the measured ones by 13% in the median and were mostly too high, most of all in the magnets Fe and FeSn, at 1.7 and 2.6 times the measured."}, "notes": ["BoltzTraP2 interpolated the bands from 146 irreducible k-points. The sums over the Fermi surface are at 300 K, without spin–orbit coupling. The plasma frequency is Drude's, unscreened. All electrons are taken to have one mean free path λ, which isn't calculated. Correlations that make electrons heavier are left out.", "These are the figures of the magnetic order that is given, and can change much with that order.", "The remaining notes are on the crystal's structure and ground state.", "Without a U, r²SCAN+rVV10 can turn an insulating sulfide or selenide with moments into a metal, as r²SCAN did GaV₄S₈ in our tests, though most such metals had no gap in HSE06 either.", "r²SCAN+rVV10 can give a metal moments that are too large, or that the real one lacks, and can choose the wrong order."], "caution": "The crystal's structure or ground state is in some doubt; see the notes after the results.", "values": {"plasma_frequency_eV": 0.82, "rms_fermi_velocity_1e5_m_per_s": 1.68, "resistivity_times_mean_free_path_1e-16_ohm_m2": 153, "lowest_plasma_frequency_eV": 0.62, "highest_plasma_frequency_eV": 0.9, "resistivity_times_mean_free_path_along_best_axis_1e-16_ohm_m2": 132, "resistivity_times_mean_free_path_along_worst_axis_1e-16_ohm_m2": 226, "spin_polarisation_of_current_percent": 100}, "structure": {"cell": {"a": 8.191, "c": 20.843}, "sites": [["Na", "3a", 0, 0, 0], ["Na", "9e", 0.5, 0, 0], ["Bi", "9d", 0.5, 0, 0.5], ["Mn", "3b", 0, 0, 0.5], ["Se", "6c", 0, 0, 0.249], ["Se", "18h", 0.1542, 0.8458, 0.5759]], "relaxed_in": "r²SCAN+rVV10", "starting_structure": "a calculated one from the Alexandria database"}, "ground_state": {"method": "r²SCAN+rVV10", "program": "dft", "energy_above_hull_meV_per_atom": 34, "magnetic_order": "ferromagnetic"}, "notes_on_the_results": {"notes": ["The plasma frequency is 0.90 eV in the ab plane and 0.62 along c, with a root mean square of 0.82.", "The resistivity times λ is 132 × 10⁻¹⁶ Ω m² in the ab plane and 226 along c, with a harmonic mean of 153.", "The mean plasma frequency is 0.82 eV for the majority spin and 0.01 eV for the minority spin, which add in squares. In these sums the two spins have 0.23 and 0.00 states per eV and atom. With one relaxation time, the current's spin polarisation is 100%, in favour of the majority spin.", "The remaining notes are on the crystal's structure and ground state.", "The Mn ions lie on a symmetry axis and, by a rough count from the net moment, may have their d level partly filled. Uniform strains that split it led to no clearly lower state, but no run started from a Jahn–Teller distortion that alternates from ion to ion. So r²SCAN+rVV10 could have missed a gap that needs such a distortion, or an order of the orbitals or charges.", "The ground state's Fermi level lies about 0.3 eV below a gap of about 1.4 eV, with 1 hole between them for every 16 atoms."]}, "run_times": {"this_property": ["r²SCAN+rVV10 single point with band energies, 5 runs (16 atoms, 8×8×8 k-mesh, spin-polarised): from 59 s (bands at 32 k-points) to 2.5 min (bands at 320 k-points) on 16 vCPUs (Intel Xeon), summing to 8.4 min.", "BoltzTraP2, band interpolation and Boltzmann transport, 3 runs (16 atoms, 7 bands): from 3 s (65 irreducible k-points) to 5 s (146 irreducible k-points) on 4 vCPUs (Intel Xeon), summing to 12 s.", "Together these used 2.3 vCPU-hours."]}}